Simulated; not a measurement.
{"material": "amorphous Si₀.₇Zr₀.₃O₂ on monolayer WS₂", "family": "amorphous insulators on monolayer channels", "design": {"channel": "WS2", "host": "Si", "guest": "Zr", "share": 0.3, "nitrogen": 0}, "what": "one periodic stack of amorphous Si₀.₇Zr₀.₃O₂ and monolayer WS₂, with two interfaces", "formula": "W12Zr12H8O84S24Si28", "method": "A stack is periodic, with one perfect trigonal prismatic sheet of 12 formula units between the two faces of a film of the insulator. The film was melted and quenched alone by the learned potential PET-MAD, with every mass set to 25 u, and four hydrogens on each face, which extra anions balance (two H₂O in an oxide). Restraints kept it within 21 Å, the anions apart, and each hydrogen on an anion near its face. That potential, with D3's dispersion, laid the sheet on the film and set the stack's height. Then r²SCAN+rVV10 relaxed its atoms for up to about eight steps at Γ, and r²SCAN at one other k-point lined up the sheet and the film's middle by the potentials at their atoms. The insulator's edges are medians over 6 cells of the glass alone, which PET-MAD quenched and r²SCAN relaxed. They are from PBE0 with 1/ε∞ of exact exchange, in one snapshot of PET-MAD's zero-point and 300 K vibrations. The sheet is cut from the 2H crystal, as r²SCAN+rVV10 relaxes that. Its edges are the free sheet's in HSE06, each moved as spin–orbit coupling moves r²SCAN's. The code is our DFT code, but for the crystal, the spin–orbit shifts and the glass's ε∞, which are VASP's.", "check_against_measurements": {"summary": "This method failed its check, against 20 barriers for holes by photoemission on MoS₂ and WS₂ of one or more layers. A change of insulator was 1.31 eV off (root mean square), where 0.5 was allowed and predicting no change gives 1.28. The values were 1.0 eV off, and the worst, one each of TiO₂ and ZnO, 2.5 eV. Three changes of channel on silica were 0.95 eV off, against 0.57. Six conduction edges by internal photoemission were from 0.4 eV too low to 1.4 eV too high. These figures are from before hydrogen was tethered to the anions in the melt. The channel's gap, which the barrier for electrons subtracts, is unchecked, as are the density, the permittivity and the bonds.", "properties": {}}, "caveats": ["The barriers rest on the dipoles of the film's faces, which the potential and the assumed amount of hydrogen set, and the standard errors leave that out. The potential feels no long-range field, and nothing keeps a film unpolarised. So a stack's barriers are for the film's middle, between faces whose own can differ by 2 eV. An insulator that is grown on a sheet may meet it quite differently, and its screening of the sheet's gap isn't included.", "A stack has a gap if r²SCAN gives it over 0.3 eV at its one k-point. The others are averaged in, and the mean is unsound if they are the majority.", "By our own rule, a cell is partly crystallised if its cations' strongest Bragg peak is over half a perfect crystal's. Glassy ones have 0.15 to 0.4 of it, and some lie between.", "The hybrid's gaps of these glasses can miss those of real films by about 2 eV either way. Silica's is 9.9 eV against a measured 8.9 (Afanas'ev and Stesmans, 2000).", "The quick quench leaves defects in some films, such as molecules of water, or silicon with under four anions."], "against_photoemission": "This very pair wasn't compared. In the check's SiO₂ on monolayer WS₂, the barrier for holes is 0.97 eV above one group's measured value. In the check's SiO₂ on multilayer WS₂, the insulator's conduction edge over the channel's valence edge is 0.59 eV above one group's measured value, and the barrier for holes is 0.85 eV above one group's measured value. This design may miss by another amount.", "this_stack": {"electron_barrier_ev": 2.337, "hole_barrier_ev": 3.765, "r2scan_gap_at_one_k_point_ev": 2.493}, "mean_of_all_stacks": {"electron_barrier_ev": 2.302, "hole_barrier_ev": 3.799, "percent_with_a_gap": 100.0}, "partly_crystallised": false, "strongest_bragg_peak_of_the_cations": 0.211, "closest_pair_across_without_hydrogen": {"atoms": "S–O", "angstrom": 3.03}, "hydrogens_on_no_anion": 0, "oxygens_with_two_or_more_hydrogens": 1, "silicons_with_under_four_anions": 0, "quench_ps": 13.8, "structure_from_learned_potential": {"lattice_angstrom": [[10.97, 0.0, 0.0], [-5.485, 9.5, 0.0], [0.0, 0.0, 26.744]], "sites_fractional": [["W", 0.1695, 0.6659, 0.0574], ["S", 0.8373, 0.3332, 0.9999], ["S", 0.8375, 0.3344, 0.1169], ["W", 0.337, 0.0003, 0.0576], ["S", 0.0032, 0.6663, 0.9992], ["S", 0.0044, 0.6673, 0.1162], ["W", 0.1703, 0.1663, 0.0589], ["S", 0.8361, 0.834, 0.9998], ["S", 0.8376, 0.8338, 0.1167], ["W", 0.3367, 0.5002, 0.0588], ["S", 0.0049, 0.1676, 0.0004], ["S", 0.0038, 0.1672, 0.117], ["W", 0.5029, 0.8331, 0.0582], ["S", 0.1711, 0.4993, 0.9998], ["S", 0.1705, 0.5016, 0.1168], ["W", 0.505, 0.3331, 0.0591], ["S", 0.1703, 0.0012, 0.9995], ["S", 0.1701, 0.9992, 0.1164], ["W", 0.6704, 0.6667, 0.0584], ["S", 0.3388, 0.3333, 0.0018], ["S", 0.3369, 0.3336, 0.1173], ["W", 0.8374, 0.0005, 0.0586], ["S", 0.503, 0.6663, 0.0006], ["S", 0.5038, 0.667, 0.1168], ["W", 0.6703, 0.1671, 0.0586], ["S", 0.3374, 0.8328, 0.999], ["S", 0.3344, 0.833, 0.1153], ["W", 0.8371, 0.5001, 0.0581], ["S", 0.5048, 0.1677, 0.9999], ["S", 0.5029, 0.1652, 0.1169], ["W", 0.0035, 0.8333, 0.0577], ["S", 0.6696, 0.4999, 0.0001], ["S", 0.6715, 0.5012, 0.117], ["W", 0.0041, 0.3342, 0.0585], ["S", 0.6702, 0.9999, 0.0003], ["S", 0.6699, 0.9999, 0.1168], ["O", 0.8553, 0.8046, 0.2966], ["O", 0.0773, 0.0731, 0.6857], ["O", 0.8877, 0.5428, 0.7557], ["Si", 0.1092, 0.1744, 0.6355], ["O", 0.334, 0.6487, 0.7249], ["Si", 0.9852, 0.6883, 0.7832], ["O", 0.9958, 0.7635, 0.6557], ["O", 0.0261, 0.1531, 0.4339], ["O", 0.6859, 0.047, 0.4386], ["Si", 0.0645, 0.5294, 0.8521], ["O", 0.2632, 0.2283, 0.3765], ["O", 0.891, 0.0626, 0.7706], ["O", 0.1308, 0.5661, 0.2645], ["O", 0.4471, 0.7917, 0.8294], ["O", 0.5227, 0.5276, 0.6303], ["O", 0.2751, 0.3003, 0.6382], ["Si", 0.4843, 0.8759, 0.2673], ["O", 0.4258, 0.5816, 0.3623], ["Si", 0.1947, 0.2434, 0.4304], ["Si", 0.6178, 0.9945, 0.6371], ["Si", 0.135, 0.4428, 0.2961], ["Si", 0.2703, 0.7693, 0.4571], ["Si", 0.8277, 0.4327, 0.5579], ["O", 0.2798, 0.0043, 0.3361], ["Zr", 0.1439, 0.0187, 0.5283], ["O", 0.7048, 0.1493, 0.8168], ["O", 0.3095, 0.6713, 0.425], ["Zr", 0.1088, 0.174, 0.7586], ["O", 0.683, 0.9441, 0.5941], ["O", 0.1499, 0.5454, 0.798], ["Zr", 0.4999, 0.3084, 0.494], ["Si", 0.6917, 0.6049, 0.4164], ["O", 0.1067, 0.6247, 0.599], ["O", 0.1502, 0.7851, 0.7652], ["O", 0.0149, 0.2504, 0.6399], ["Si", 0.4078, 0.9781, 0.3257], ["O", 0.534, 0.8807, 0.6811], ["O", 0.087, 0.838, 0.5626], ["O", 0.5434, 0.1911, 0.4503], ["O", 0.5098, 0.028, 0.3727], ["O", 0.9585, 0.3715, 0.8663], ["Zr", 0.7389, 0.6496, 0.6427], ["O", 0.7464, 0.1268, 0.6647], ["O", 0.238, 0.0843, 0.7645], ["Si", 0.0218, 0.71, 0.601], ["O", 0.503, 0.2688, 0.6231], ["O", 0.964, 0.4868, 0.5208], ["O", 0.3835, 0.5342, 0.8015], ["O", 0.5752, 0.6037, 0.2691], ["O", 0.8297, 0.0302, 0.8924], ["O", 0.2666, 0.1962, 0.4747], ["Si", 0.4144, 0.1042, 0.605], ["O", 0.0815, 0.0967, 0.582], ["Si", 0.0056, 0.7953, 0.4278], ["O", 0.2542, 0.4116, 0.4335], ["O", 0.8043, 0.9424, 0.5091], ["O", 0.6447, 0.5545, 0.3578], ["O", 0.4189, 0.391, 0.5542], ["Si", 0.9621, 0.9329, 0.3317], ["O", 0.1869, 0.3693, 0.7372], ["O", 0.4467, 0.0271, 0.7693], ["O", 0.581, 0.4845, 0.4536], ["O", 0.6475, 0.7433, 0.8092], ["O", 0.094, 0.0666, 0.305], ["O", 0.7641, 0.7613, 0.5816], ["O", 0.1498, 0.4791, 0.3563], ["Si", 0.5407, 0.05, 0.4321], ["O", 0.6117, 0.864, 0.2902], ["Zr", 0.6775, 0.7612, 0.3319], ["O", 0.7, 0.7611, 0.4139], ["O", 0.137, 0.7696, 0.4319], ["O", 0.3692, 0.6678, 0.626], ["Si", 0.7969, 0.423, 0.7148], ["O", 0.407, 0.923, 0.4613], ["Si", 0.3723, 0.749, 0.6763], ["Si", 0.4936, 0.6719, 0.8343], ["O", 0.2814, 0.0382, 0.6425], ["Si", 0.1233, 0.5688, 0.5438], ["O", 0.2607, 0.3751, 0.9019], ["Zr", 0.1704, 0.9117, 0.6959], ["Zr", 0.4409, 0.4439, 0.314], ["O", 0.6734, 0.2824, 0.7408], ["O", 0.1954, 0.6433, 0.8855], ["Zr", 0.2714, 0.7913, 0.8306], ["Zr", 0.4014, 0.5752, 0.5694], ["O", 0.8492, 0.9711, 0.3575], ["Si", 0.7022, 0.8473, 0.5527], ["O", 0.8587, 0.5802, 0.5881], ["Zr", 0.828, 0.9879, 0.4372], ["O", 0.4969, 0.2285, 0.8173], ["O", 0.855, 0.6479, 0.4294], ["O", 0.7278, 0.4856, 0.6787], ["O", 0.9307, 0.7996, 0.7765], ["O", 0.3829, 0.247, 0.2939], ["O", 0.5039, 0.035, 0.2739], ["Si", 0.2621, 0.5206, 0.7638], ["Si", 0.2537, 0.1346, 0.3268], ["O", 0.5109, 0.0347, 0.6097], ["O", 0.7365, 0.7764, 0.6936], ["Si", 0.4305, 0.3624, 0.614], ["O", 0.3523, 0.8116, 0.3088], ["Si", 0.8809, 0.272, 0.6457], ["Zr", 0.889, 0.17, 0.8413], ["O", 0.5454, 0.7322, 0.5316], ["O", 0.2703, 0.424, 0.2829], ["O", 0.2275, 0.7091, 0.5129], ["O", 0.8381, 0.3214, 0.5951], ["O", 0.4413, 0.8039, 0.2127], ["O", 0.6767, 0.368, 0.5331], ["O", 0.2018, 0.4794, 0.5475], ["Zr", 0.7864, 0.8509, 0.7597], ["Si", 0.5966, 0.1761, 0.786], ["O", 0.0019, 0.639, 0.8394], ["Si", 0.3532, 0.0821, 0.8027], ["O", 0.9898, 0.2998, 0.2831], ["O", 0.0223, 0.8753, 0.3752], ["O", 0.2681, 0.8123, 0.6766], ["O", 0.3599, 0.1052, 0.5481], ["O", 0.0926, 0.2202, 0.8282], ["O", 0.9095, 0.3874, 0.6888], ["O", 0.4972, 0.6219, 0.8903], ["O", 0.2826, 0.9736, 0.8486], ["Si", 0.2831, 0.5366, 0.3937], ["O", 0.0166, 0.9065, 0.4701], ["H", 0.1925, 0.6592, 0.2778], ["H", 0.5407, 0.6375, 0.2424], ["H", 0.9853, 0.2128, 0.292], ["H", 0.5056, 0.8573, 0.1861], ["H", 0.8433, 0.9725, 0.9162], ["H", 0.2082, 0.3267, 0.8716], ["H", 0.2806, 0.3086, 0.9181], ["H", 0.4113, 0.5316, 0.8979]]}, "structure_after_r2scan": {"lattice_angstrom": [[10.97, 0.0, 0.0], [-5.485, 9.5, 0.0], [0.0, 0.0, 26.744]], "sites_fractional": [["W", 0.1369, 0.6401, 0.0632], ["S", 0.8045, 0.3071, 0.005], ["S", 0.8041, 0.3077, 0.1224], ["W", 0.3041, 0.9743, 0.0633], ["S", 0.9705, 0.6402, 0.0045], ["S", 0.971, 0.6405, 0.1221], ["W", 0.1368, 0.1396, 0.0644], ["S", 0.8038, 0.8073, 0.0048], ["S", 0.8044, 0.807, 0.1222], ["W", 0.3034, 0.4738, 0.0642], ["S", 0.9716, 0.1411, 0.0054], ["S", 0.9704, 0.1405, 0.1228], ["W", 0.47, 0.8067, 0.0636], ["S", 0.1375, 0.4732, 0.0049], ["S", 0.1371, 0.4746, 0.1227], ["W", 0.4719, 0.3072, 0.0643], ["S", 0.1373, 0.9745, 0.0049], ["S", 0.1373, 0.9727, 0.1225], ["W", 0.6374, 0.6404, 0.0636], ["S", 0.3043, 0.3062, 0.0067], ["S", 0.3042, 0.3069, 0.123], ["W", 0.8045, 0.9739, 0.0638], ["S", 0.4695, 0.6395, 0.0053], ["S", 0.4712, 0.6401, 0.1224], ["W", 0.6375, 0.1409, 0.0637], ["S", 0.3042, 0.8075, 0.0045], ["S", 0.302, 0.807, 0.1215], ["W", 0.8042, 0.474, 0.0635], ["S", 0.4714, 0.1414, 0.005], ["S", 0.4707, 0.1397, 0.1226], ["W", 0.9709, 0.8071, 0.0634], ["S", 0.637, 0.4735, 0.005], ["S", 0.6385, 0.4746, 0.1226], ["W", 0.9711, 0.3075, 0.064], ["S", 0.6373, 0.9737, 0.0051], ["S", 0.6377, 0.9741, 0.1222], ["O", 0.8659, 0.8184, 0.2934], ["O", 0.0846, 0.0755, 0.6836], ["O", 0.897, 0.5521, 0.7518], ["Si", 0.1169, 0.1772, 0.6336], ["O", 0.341, 0.6545, 0.7222], ["Si", 0.9934, 0.6965, 0.7799], ["O", 0.0056, 0.775, 0.6494], ["O", 0.0389, 0.1765, 0.4355], ["O", 0.703, 0.0595, 0.4416], ["Si", 0.0708, 0.5349, 0.8499], ["O", 0.2712, 0.2495, 0.3757], ["O", 0.903, 0.073, 0.7675], ["O", 0.1281, 0.563, 0.2647], ["O", 0.4508, 0.7984, 0.8253], ["O", 0.529, 0.5331, 0.6286], ["O", 0.2823, 0.3033, 0.6365], ["Si", 0.4812, 0.8753, 0.2715], ["O", 0.4372, 0.5906, 0.3618], ["Si", 0.2071, 0.2646, 0.4306], ["Si", 0.6233, 0.9995, 0.6349], ["Si", 0.1443, 0.4443, 0.2948], ["Si", 0.2842, 0.778, 0.4585], ["Si", 0.8388, 0.4387, 0.5551], ["O", 0.3022, 0.0275, 0.346], ["Zr", 0.1508, 0.029, 0.5236], ["O", 0.716, 0.1574, 0.8119], ["O", 0.3109, 0.6887, 0.4174], ["Zr", 0.1204, 0.183, 0.7571], ["O", 0.6881, 0.9429, 0.594], ["O", 0.1572, 0.5516, 0.7958], ["Zr", 0.5099, 0.3154, 0.4923], ["Si", 0.7021, 0.6155, 0.4167], ["O", 0.1173, 0.635, 0.5957], ["O", 0.1586, 0.7941, 0.7626], ["O", 0.0203, 0.2504, 0.638], ["Si", 0.4152, 0.9834, 0.3303], ["O", 0.5391, 0.8895, 0.6799], ["O", 0.0953, 0.8437, 0.5547], ["O", 0.5492, 0.1948, 0.449], ["O", 0.5236, 0.0234, 0.3752], ["O", 0.963, 0.3772, 0.8633], ["Zr", 0.7477, 0.6547, 0.6386], ["O", 0.7518, 0.1331, 0.6619], ["O", 0.2484, 0.0925, 0.7618], ["Si", 0.032, 0.7197, 0.5953], ["O", 0.5099, 0.2741, 0.6201], ["O", 0.9757, 0.4899, 0.5182], ["O", 0.3909, 0.5414, 0.7994], ["O", 0.5899, 0.6195, 0.2687], ["O", 0.8381, 0.0307, 0.8871], ["O", 0.2771, 0.209, 0.4728], ["Si", 0.4211, 0.1094, 0.6018], ["O", 0.0913, 0.1004, 0.5798], ["Si", 0.0135, 0.8034, 0.4271], ["O", 0.2691, 0.4333, 0.4356], ["O", 0.8186, 0.9544, 0.5103], ["O", 0.6594, 0.5684, 0.3576], ["O", 0.428, 0.3983, 0.552], ["Si", 0.9785, 0.9342, 0.3307], ["O", 0.195, 0.3768, 0.7345], ["O", 0.4573, 0.0371, 0.7653], ["O", 0.5893, 0.4926, 0.4528], ["O", 0.6529, 0.7551, 0.8013], ["O", 0.1119, 0.0706, 0.3058], ["O", 0.7658, 0.758, 0.5764], ["O", 0.1591, 0.478, 0.3552], ["Si", 0.5546, 0.0547, 0.4342], ["O", 0.6134, 0.8714, 0.2948], ["Zr", 0.6918, 0.7733, 0.332], ["O", 0.7101, 0.7708, 0.4148], ["O", 0.1487, 0.7909, 0.4427], ["O", 0.3806, 0.6786, 0.6234], ["Si", 0.8083, 0.4305, 0.7112], ["O", 0.4242, 0.9281, 0.4652], ["Si", 0.3785, 0.756, 0.6741], ["Si", 0.5035, 0.6831, 0.83], ["O", 0.2883, 0.0422, 0.6393], ["Si", 0.1326, 0.5658, 0.5432], ["O", 0.283, 0.3971, 0.899], ["Zr", 0.1757, 0.9179, 0.6931], ["Zr", 0.4552, 0.4572, 0.3124], ["O", 0.6812, 0.2931, 0.7372], ["O", 0.2001, 0.6487, 0.8837], ["Zr", 0.2749, 0.7969, 0.8295], ["Zr", 0.4095, 0.5831, 0.567], ["O", 0.8733, 0.9765, 0.3602], ["Si", 0.7076, 0.8514, 0.5504], ["O", 0.8696, 0.5887, 0.583], ["Zr", 0.8473, 0.0017, 0.4385], ["O", 0.5083, 0.2367, 0.8145], ["O", 0.8641, 0.6558, 0.4317], ["O", 0.7422, 0.4912, 0.6727], ["O", 0.9385, 0.8075, 0.7719], ["O", 0.3967, 0.2582, 0.2949], ["O", 0.503, 0.0359, 0.2769], ["Si", 0.2696, 0.5278, 0.7617], ["Si", 0.2698, 0.1496, 0.3294], ["O", 0.5185, 0.0399, 0.6057], ["O", 0.7499, 0.7871, 0.6877], ["Si", 0.4374, 0.3684, 0.6119], ["O", 0.3499, 0.8154, 0.3133], ["Si", 0.8895, 0.2767, 0.6438], ["Zr", 0.8972, 0.176, 0.8387], ["O", 0.5519, 0.7402, 0.5278], ["O", 0.286, 0.4377, 0.2806], ["O", 0.2507, 0.6977, 0.5114], ["O", 0.85, 0.3305, 0.5936], ["O", 0.4319, 0.7907, 0.2195], ["O", 0.6867, 0.3721, 0.5309], ["O", 0.2034, 0.4706, 0.5521], ["Zr", 0.797, 0.863, 0.7539], ["Si", 0.6068, 0.1852, 0.7823], ["O", 0.0104, 0.6464, 0.8358], ["Si", 0.3645, 0.0906, 0.7998], ["O", 0.0044, 0.2961, 0.2822], ["O", 0.0333, 0.86, 0.3702], ["O", 0.2717, 0.8162, 0.674], ["O", 0.3654, 0.1114, 0.5451], ["O", 0.1029, 0.2298, 0.8259], ["O", 0.9209, 0.3913, 0.6875], ["O", 0.5205, 0.6434, 0.8862], ["O", 0.2931, 0.9825, 0.8456], ["Si", 0.2936, 0.5492, 0.392], ["O", 0.0172, 0.9263, 0.4627], ["H", 0.1839, 0.657, 0.2781], ["H", 0.556, 0.6532, 0.2417], ["H", 0.0076, 0.2118, 0.2892], ["H", 0.4929, 0.8306, 0.1909], ["H", 0.8017, 0.9625, 0.9136], ["H", 0.233, 0.3424, 0.8694], ["H", 0.2741, 0.3298, 0.924], ["H", 0.4384, 0.5536, 0.8966]]}, "definitions": "The barrier for holes is the channel's valence edge less the insulator's, and that for electrons is the insulator's conduction edge less the channel's. By our own rule, the glass's valence edge passes over one filled level for every 20 anions, which in oxides usually puts it 0.2 to 0.7 eV under the highest, and with nitrogen can put it further. Its conduction edge passes over up to as many empty levels that are spread over fewer than ten atoms.", "run_times": ["r²SCAN and HSE06 on the channel in our DFT code, 2 runs (3 to 12 atoms): 22 to 28 s each on 16 vCPUs (AMD EPYC, Intel Xeon).", "melt, quench and vibrations of the glass with PET-MAD, 6 runs (111 atoms): 1,100 to 2,789 s each on 4 vCPUs (AMD EPYC, Intel Xeon).", "r²SCAN relaxation of the glass in our DFT code, 6 runs (111 atoms): 137 to 367 s each on 16 vCPUs (AMD EPYC, Intel Xeon).", "levels of the glass in our DFT code, once with HSE06 and twice with dielectric-dependent PBE0, 6 runs (111 atoms): 236 to 490 s each on 16 vCPUs (AMD EPYC, Intel Xeon).", "melt and quench of the film with PET-MAD, 16 runs (132 atoms): 725 to 1,643 s each on 4 vCPUs (AMD EPYC, Intel Xeon).", "relaxation of the sheet on the film with PET-MAD and D3, 16 runs (168 atoms): 282 to 902 s each on 4 vCPUs (AMD EPYC, Intel Xeon).", "r²SCAN+rVV10 relaxation of the stack in our DFT code, 16 runs (168 atoms): 51 to 141 s each on 16 vCPUs (AMD EPYC, Intel Xeon)."]}